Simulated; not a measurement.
{"material": "amorphous Ga₁₆S₄₆Se₃₈", "family": "infrared chalcogenide glasses", "design": {"base": "S", "second": "Ga", "second_percent": 16, "third": "Se", "third_percent": 38, "fourth": null, "fourth_percent": 0}, "nominal_atomic_percent": {"Ga": 16.0, "S": 46.0, "Se": 38.0}, "method": "One cell of this glass. A learned potential (a NEP) made a melt of about 100 atoms at 1400 K. The DFT code then cooled it on r²SCAN+rVV10's own forces, from 1200 to 300 K at 14 K/ps under 0.3 GPa, at Γ, with large-core PAW datasets, a cutoff of 300 eV, a smearing of 0.15 eV, steps of 7 fs and a loose convergence of the electrons. It then relaxed the atoms and the volume at 0 K, with its usual datasets. One cell's values scatter about the glass's. The load was chosen to bring six trial glasses near their measured densities when a learned potential cooled them. So fast a quench leaves more disorder than a real glass has, and the composition may really crystallise or unmix. The DFT code calculated the cells in r²SCAN+rVV10 at Γ, without spin. A cell counts as relaxed if no force is over 0.15 eV/Å. A learned potential proposes how the ions follow a strain or a field, and directions in which it slides are pinned. That can leave one cell's modulus a fifth too high. The moduli are Voigt's averages, an upper bound. Neighbours are counted within 0.4 Å of the sum of their covalent radii but not across four-membered rings, and their means are over the atoms. The mean bond length averages each kind of bond's median. The formation energy is from the elements' crystals, in the same build and at the same cutoff but on their own k-meshes, with no correction. The electrons' responses are plain r²SCAN's. ε∞ and the Born charges are by perturbation theory, on a shifted 2×2×2 mesh. The spectrum is the DFT code's, of independent electrons on a 2×2×2 mesh, with the empty bands raised by HSE06's shift. Tauc's line is fitted where α is 100,000 to 400,000 per cm. The index is at 1550 nm, from that spectrum alone. The index leaves out the defects' absorption, below the Tauc gap or under 0.25 eV in r²SCAN. From that cut up to the foot of the range of Tauc's fit, or to 0.2 eV above the cut if that is higher, ε₂ is capped by a curve of Tauc's form, (1 − cut/E)², which is scaled to meet the spectrum there, so that ε₂ falls to zero with no step. That shape is a choice. The cut, and the share of ε₂ that the cap keeps, are the whole glass's. A nearly gapless cell's index can be a fifth from the others'. In plain r²SCAN this cell's gap is 1.00 eV at Γ, but 0.89 eV on the spectrum's mesh, so a gap at Γ overstates its band gap.", "check_against_measurements": "None of these values has been checked against measurements.", "atoms_in_the_cell": {"Ga": 16, "S": 46, "Se": 38}, "density_g_per_cm3": 3.497, "youngs_modulus_gpa": null, "mean_coordination": 2.46, "mean_bond_length_angstrom": 2.285, "formation_energy_ev_per_atom": -0.183, "static_dielectric_constant": 9.267, "refractive_index": 2.471, "tauc_gap_ev": null, "bulk_modulus_gpa": null, "shear_modulus_gpa": null, "electronic_dielectric_constant": 6.462, "hse06_gap_between_levels_at_gamma_ev": 1.526, "failures": [], "structure_relaxed_by_dft": {"cubic_cell_side_angstrom": 13.847, "positions_angstrom": {"Ga": [[9.972, 11.659, 4.519], [11.284, 8.154, 12.176], [12.12, 2.541, 12.663], [4.791, 11.509, 13.757], [4.565, 6.037, 9.979], [6.338, 6.197, 6.396], [8.455, 8.363, 4.548], [2.394, 3.151, 9.602], [10.907, 9.493, 1.829], [0.078, 0.251, 10.137], [12.873, 11.919, 2.663], [2.302, 13.117, 1.927], [13.314, 1.37, 1.962], [10.009, 1.306, 11.045], [7.975, 11.855, 6.761], [4.764, 3.748, 7.19]], "S": [[1.476, 12.258, 10.037], [8.833, 12.929, 13.435], [2.468, 9.289, 8.062], [3.557, 5.129, 2.423], [10.305, 7.941, 3.293], [13.504, 10.698, 12.613], [5.852, 4.272, 5.326], [5.047, 8.218, 10.217], [4.621, 11.822, 7.527], [7.91, 10.641, 4.755], [11.574, 11.011, 6.014], [1.416, 1.803, 11.06], [5.953, 11.707, 11.763], [1.203, 3.299, 7.563], [1.059, 2.807, 1.153], [5.02, 8.071, 6.1], [2.9, 6.235, 0.929], [0.049, 13.158, 1.06], [12.495, 1.053, 4.063], [11.635, 6.406, 13.566], [11.312, 1.973, 0.924], [7.881, 3.128, 2.756], [8.199, 7.84, 11.31], [7.872, 1.091, 2.597], [7.594, 4.538, 12.234], [10.565, 11.813, 2.354], [13.673, 8.911, 4.139], [6.343, 12.906, 7.88], [8.418, 6.98, 6.288], [9.662, 3.73, 7.371], [2.634, 4.055, 6.311], [4.298, 11.898, 4.036], [8.288, 0.78, 12.494], [6.249, 11.244, 1.629], [10.019, 7.588, 10.386], [6.034, 5.137, 8.531], [9.434, 0.793, 8.913], [8.442, 2.58, 8.62], [10.508, 3.492, 11.499], [2.203, 1.018, 3.414], [13.338, 9.682, 2.194], [1.071, 7.356, 3.798], [4.194, 1.941, 8.569], [2.487, 5.302, 10.205], [10.599, 9.829, 13.468], [2.639, 11.168, 3.073]], "Se": [[13.468, 12.997, 4.685], [4.555, 7.964, 0.706], [7.446, 9.639, 0.834], [9.828, 3.662, 3.694], [11.019, 4.071, 1.746], [5.365, 4.9, 12.261], [13.426, 9.121, 11.079], [7.952, 11.104, 12.322], [8.93, 10.214, 8.355], [1.176, 1.04, 7.026], [1.569, 11.847, 12.175], [3.037, 7.507, 6.982], [8.178, 6.474, 13.057], [4.741, 8.244, 3.222], [12.99, 0.422, 7.946], [10.545, 9.273, 6.942], [13.574, 6.634, 8.149], [11.711, 3.441, 8.094], [3.213, 9.599, 13.508], [0.447, 3.772, 13.092], [12.562, 10.644, 9.258], [10.611, 11.489, 9.88], [4.584, 3.248, 1.56], [12.865, 4.738, 5.145], [4.218, 1.929, 3.406], [6.948, 7.609, 2.756], [5.636, 1.642, 10.311], [13.588, 5.718, 3.109], [3.742, 13.612, 0.134], [12.125, 0.209, 11.864], [3.046, 9.058, 10.296], [3.597, 12.924, 5.909], [4.659, 2.611, 12.153], [13.805, 6.174, 13.634], [12.43, 5.067, 9.627], [12.071, 6.599, 6.381], [9.263, 13.722, 5.674], [7.169, 0.356, 4.545]]}}, "notes_on_the_results": {"why_null": "Values of tauc_gap_ev that aren't known to be sound are left out. Values of youngs_modulus_gpa, bulk_modulus_gpa and shear_modulus_gpa that aren't known to be sound are left out."}, "run_times": ["melt and quench on a learned NEP in LAMMPS, and an anneal on PET-MAD-S 1.6, of which only 4 hot melts are used here, 6 runs (100 atoms): 1,242 to 1,304 s each on 4 vCPUs (AMD EPYC).", "r²SCAN+rVV10 dynamics in the DFT code, for one of a quench's four stages, 16 runs (100 atoms): 261 to 416 s each on one H100.", "r²SCAN+rVV10 relaxation, 4 runs (100 atoms): 187 to 292 s each on 8 vCPUs (Intel Xeon).", "r²SCAN optical spectrum and HSE06 levels in the DFT code, 4 runs (100 atoms): 78 to 173 s each on 16 vCPUs (AMD EPYC, Intel Xeon).", "r²SCAN+rVV10 elastic constants in the DFT code, with the ions' moves proposed by the learned potential PET-MAD-S 1.6, 3 runs (100 atoms): 171 to 211 s each on 16 vCPUs (AMD EPYC, Intel Xeon).", "r²SCAN response to a field in the DFT code, 2 runs (100 atoms): 24 to 25 s each on one H100.", "r²SCAN+rVV10 force constants in the DFT code, along moves proposed by the learned potential PET-MAD-S 1.6, 2 runs (100 atoms): 164 to 202 s each on 16 vCPUs (AMD EPYC).", "elastic constants in the DFT code, with no result: 264 s on 16 vCPUs (Intel Xeon)."]}